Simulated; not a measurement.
{"formula": "TiIrPdGa", "space_group": "I-4m2", "property": "electric field gradients and quadrupole couplings", "method": {"name": "r²SCAN", "program": "our DFT code", "known_error": "These runs use's own PAW data, which differ from the ground state's."}, "notes": ["The gradients are for atoms at rest. Vzz is the tensor's principal value of largest size. A coupling is the size of eQVzz/h, for the isotope's tabulated quadrupole moment Q (Stone, IAEA, INDC(NDS)-0833, 2021).", "Spin–orbit coupling is left out, which can move the gradients at and beside Ir. In our tests it moved some heavy elements' by next to nothing, and Bi's in Bi₂Se₃ by over half."], "caution": "Some of these results are doubtful; see the notes after them.", "values": {"sites": {"Ti": {"Vzz_1e21_V_per_m2": -1.15, "asymmetry": 0.0, "isotope": "49Ti", "quadrupole_coupling_size_MHz": 6.88, "highest_NQR_line_MHz": 1.47}, "Ir": {"Vzz_1e21_V_per_m2": -8.04, "asymmetry": 0.0, "Vzz_axis": "along c", "isotope": "191Ir", "quadrupole_coupling_size_MHz": 159, "highest_NQR_line_MHz": 79.3}, "Pd": {"Vzz_1e21_V_per_m2": 0.18, "asymmetry": 0.0, "isotope": "105Pd", "quadrupole_coupling_size_MHz": 2.82, "highest_NQR_line_MHz": 0.847}, "Ga": {"Vzz_1e21_V_per_m2": 1.63, "asymmetry": 0.0, "isotope": "69Ga", "quadrupole_coupling_size_MHz": 6.72, "highest_NQR_line_MHz": 3.36}}}, "structure": {"cell": {"a": 3.993, "c": 7.269}, "sites": [["Ti", "2a", 0, 0, 0], ["Ir", "2c", 0, 0.5, 0.25], ["Pd", "2d", 0, 0.5, 0.75], ["Ga", "2b", 0, 0, 0.5]], "relaxed_in": "r²SCAN", "starting_structure": "a calculated one from the Alexandria database"}, "ground_state": {"method": "r²SCAN", "program": "our DFT code", "energy_above_hull_meV_per_atom": 21, "magnetic_order": "none"}, "notes_on_the_results": {"notes": ["By Löwdin's projections in our DFT code, Ir's d orbitals hold 8.06 electrons, and dxy + dx²−y² − (dxz + dyz)/2 − dz² is 0.00, with z along the axis of Vzz. These counts move charge from anions to cations, so they compare only between sites with like neighbours, and to about 0.03 electron. A positive imbalance makes Vzz more positive, but uneven p orbitals, which aren't counted, often outweigh it.", "The gradient at Pd is what is left of large parts that cancel. In our repeats of gradients over 0.3 × 10²¹ V/m² that passed our other checks, our DFT code's and VASP's sizes differed by over a quarter at 3 of 36 sites of Pd.", "The gradient at Ir is less sure than the known error says.", "At Ti, Pd and Ga, a coarser mesh of k-points may change the gradient by up to a quarter, or by 0.04 × 10²¹ V/m² where it is small."]}, "run_times": {"this_property": ["Our DFT code, r²SCAN single point with electric field gradients (4 atoms, 18,000 k-points): 2.9 min on 4 vCPUs (Intel Xeon).", "Our DFT code, r²SCAN single point with electric field gradients on a coarser k-mesh as a check (4 atoms, 6,912 k-points): 64 s on 4 vCPUs (Intel Xeon).", "Our DFT code, r²SCAN single point (4 atoms, 3,888 k-points): 33 s on 4 vCPUs (AMD EPYC).", "Together these used 18 vCPU-minutes."]}}